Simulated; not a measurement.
{"title": "H₂O(g) → OH* + H*, at an adatom and the nearest rest atom (bare In and bare N) on InN(000-1)-2×2 with In adatoms", "sort": "dissociative adsorption", "process": "epitaxy on InN from the vapour, or its doping, pretreatment or contamination", "equation": "H₂O(g) → OH* + H*", "surface": "InN(000-1)-2×2 with In adatoms: the face that ends in N, with one adatom over a hollow and one rest atom in each 2×2 unit. It is clean. The site is an adatom and the nearest rest atom (In and N), which are bare. In the equation, * marks a group on the surface.", "molecules": ["water"], "series": [{"series": "dissociative adsorption, as the crystal changes (reaction: H₂O(g) → OH* + H*; face: (000-1)-2×2 with metal adatoms; cover of the other sites: none; site: an adatom and the nearest rest atom)", "what_changes": "the crystal", "here": "InN, at an adatom and the nearest rest atom (bare In and bare N)"}, {"series": "dissociative adsorption, as the face changes (reaction: H₂O(g) → OH* + H*; crystal: InN; cover of the other sites: none)", "what_changes": "the face", "here": "(000-1)-2×2 with metal adatoms, at an adatom and the nearest rest atom (bare In and bare N)"}, {"series": "dissociative adsorption, as the reaction changes (crystal: InN; face: (000-1)-2×2 with metal adatoms; cover of the other sites: none; at an adatom and the nearest rest atom (bare In and bare N))", "what_changes": "the reaction", "here": "H₂O(g) → OH* + H*"}], "method": {"slab": "The slab has 8 atomic layers, and was built at the bulk's r²SCAN+rVV10 lattice constants. Its lowest two layers are held, as is the underside's ending of H on three dangling bonds in four and NH₃ on the fourth. The top's reconstruction and cover were chosen, and weren't tested against others. For this record DFT relaxed all but the 45 held atoms of the slab's 120 (In₅₁N₅₁H₁₈), in a periodic cell of 12.25 by 12.25 Å at 120° (1.30 nm²) that is 30 Å high.", "dft": "Plane-wave PAW DFT in our DFT code, with a cutoff of 540 eV (around which the plane waves fade out), a 2×2 mesh of k-points shifted from Γ by 0.5 and 0.5 of a step, Gaussian smearing of 0.02 eV and a dipole correction. Each gas is one molecule in a box, at the same cutoff. Structures were converged on r²SCAN+rVV10's own forces, to 0.03 eV/Å unless a doubt says otherwise, by our optimiser, in which a learned potential only chooses the next point. Each energy is then a single point with a search for lower electronic states, magnetic ones included. The values in HSE06-D3(BJ), rev-vdW-DF2 and RPBE are such single points on r²SCAN+rVV10's structures, and not those methods' own minima or saddles. RPBE has no dispersion term, so can put a state that dispersion binds, as it does a large adsorbed molecule, far too high.", "search": "Paths were searched with the potential PET-MAD (PET-MAD-S 1.6, learned from r²SCAN without spin), with D3(BJ) added. From 2 choices of reacting atoms it relaxed 96 poses with the bonds half made, tried to climb from 4 of them to saddles, and drove the bonds from 10 other starts, and found 7 paths, repeats included. The choices were of these sorts: OH goes to the In adatom and H to the N rest atom; OH goes to the N rest atom and H to the In adatom. One of the lowest paths was then tried in DFT. A lower path, or another reaction altogether, may exist. Any barrier between the gas and the path's start wasn't searched for in DFT.", "zero_point_terms": "They are harmonic, from the vibrations of 11 atoms at and around the reacting bonds, with all the others held. Each is for r²SCAN+rVV10's own states, and needn't suit a method whose value is between others."}, "known_errors": ["This sort of step missed our check against measurements. Against 3 measured activation energies of hydrides' and HCl's sticking on Si(001) and Ge(001), with zero-point terms added and the lowest of our mechanisms for each, r²SCAN+rVV10 was off by 0.33 eV on average (98% of their mean size), and too low in each. On the same structures the error was 0.26 eV (77%) in HSE06-D3(BJ), 0.21 eV (62%) in rev-vdW-DF2, 0.19 eV (57%) in RPBE. An apparent activation energy of sticking is only a rough measure of the saddle's energy from the gas.", "In 94 random steps of this kind, a second search with two to four times the tries found a path more than 0.1 eV lower, or one with no barrier, in 6, where barriers averaged 1.0 eV. Six slower ones hadn't ended, and neither search can find a mechanism that wasn't among its routes.", "On our structures, mostly of non-metals, VASP's single points repeated 133 of r²SCAN+rVV10's barriers to 0.008 eV on average (1% of their mean size), and 159 reaction energies to 0.012 eV (1%). A finer k-mesh moved such values by under 0.01 eV on average (under 1%), and by 0.17 eV at most.", "Energies are electronic ones, extrapolated to no smearing, with no zero-point, thermal or entropy terms and no spin–orbit coupling. They hold for this slab and coverage, and the slab's size wasn't varied for this case."], "reacting_bonds": {"site_and_mechanism": "OH goes to the In adatom and H to the N rest atom", "bonds_to_form": ["O121–In119", "H122–N3"], "bonds_to_break": ["O121–H122"]}, "outcome": "No barrier was found along this path. DFT followed it downhill to the reacted state. It starts 0.24 eV below the reactants apart, with the gas's nearest atom 3.4 Å from one of the surface's.", "values": [{"quantity": "barrier from the path's start to its end", "definition": "No saddle was found, in r²SCAN+rVV10. The other methods didn't test that.", "eV": {"r²SCAN+rVV10": 0.0}}, {"quantity": "reaction energy", "definition": "The energy of the path's end less that of the reactants apart. It's negative where the step releases energy. The product is the minimum in which this path ends, and may not be the lowest.", "eV": {"r²SCAN+rVV10": -2.72, "HSE06-D3(BJ)": -2.88, "rev-vdW-DF2": -2.41, "RPBE": -2.29}, "agreement": "The slab's 3 methods with dispersion agree on the sign, and span 0.47 eV, or 17% of r²SCAN+rVV10's value. RPBE, without dispersion, has the same sign as r²SCAN+rVV10.", "zero_point_term_to_add_eV": {"r²SCAN+rVV10": 0.08}}], "states": {"about": "All of these are r²SCAN+rVV10's, unless a key names another method. An atom's number is its place in the cell, and a bonded neighbour is any atom within about 1.3 times the sum of the covalent radii, which at a saddle can be a mere contact. Energies count from the surface before the step, with any arriving gas far away. Stiff vibrations are the harmonic ones above 1300 cm⁻¹, of the atoms around the reacting bonds alone. A slab's gap and edges are those of the whole thin slab at its k-points, surface states and underside included, so they aren't the material's own. Those points omit Γ, so they can overstate even the slab's gap, and serve only to compare states. Where a molecule has no bound empty level, its LUMO is a state of its box. The dipole is the whole cell's, and is positive where its positive end is on top.", "in_order": [{"state": "the surface before the step", "is": "a minimum", "bonded_neighbours_Å": {"N3": "In15 2.07, In17 2.07, In13 2.07", "In119": "N10 2.21, N6 2.21, N7 2.21"}, "bader_charges_e": {"N3": -1.46, "In119": 1.24}, "gap_eV": {"r²SCAN+rVV10": 0.55, "HSE06-D3(BJ)": 0.95}, "band_edges_from_the_vacuum_eV": {"r²SCAN+rVV10": {"highest_filled": -4.68, "lowest_empty": -4.13}, "HSE06-D3(BJ)": {"highest_filled": -4.74, "lowest_empty": -3.79}}, "dipole_e_Å": -0.01}, {"state": "the arriving gas", "is": "a molecule of H₂O", "lengths_Å": {"O121–H122": 0.96}, "stiff_vibrations_per_cm": [1642, 3812, 3915], "bonded_neighbours_Å": {"O121": "H122 0.96, H123 0.96", "H122": "O121 0.96"}, "bader_charges_e": {"O121": -1.14, "H122": 0.57}, "homo_lumo_gap_eV": {"r²SCAN+rVV10": 7.22, "HSE06-D3(BJ)": 7.97}}, {"state": "the path's start", "is": "no minimum, but the point from which DFT's free relaxation began, as the potential's search placed it", "energy_eV": -0.24, "lengths_Å": {"O121–In119": 3.65, "H122–N3": 3.42, "O121–H122": 0.96}}, {"state": "the path's end", "is": "a minimum", "energy_eV": -2.72, "lengths_Å": {"O121–In119": 2.0, "H122–N3": 1.02, "O121–H122": 4.64}, "stiff_vibrations_per_cm": [3453, 3834], "bonded_neighbours_Å": {"N3": "H122 1.02, In15 2.13, In13 2.13, In17 2.15", "In119": "O121 2.00, N10 2.27, N7 2.27, N6 2.31", "O121": "H123 0.96, In119 2.00", "H122": "N3 1.02"}, "bader_charges_e": {"N3": -1.42, "In119": 1.63, "O121": -1.17, "H122": 0.36, "sum over the atoms from the gas": -0.27}, "gap_eV": {"r²SCAN+rVV10": 0.5, "HSE06-D3(BJ)": 0.97}, "dipole_e_Å": -0.35}]}, "structures": {"about": "Positions in Å of the reacting groups and the atoms that hold them, with the vacuum along +z. The slab is periodic in its plane, so two bonded atoms may be printed a cell apart. The minima and saddles are r²SCAN+rVV10's.", "the path's start": "N3 1.02 1.75 17.73; N6 4.00 3.64 17.77; N7 1.17 5.28 17.77; N10 4.00 6.91 17.79; In13 1.97 0.09 16.92; In15 -0.89 1.74 16.93; In17 1.98 3.40 16.91; In119 3.05 5.26 18.93; O121 1.99 3.04 21.63; H122 1.64 2.37 21.04; H123 1.83 2.70 22.52", "the path's end": "N3 1.03 1.78 17.57; N6 4.00 3.67 17.81; N7 1.19 5.30 17.81; N10 3.99 6.92 17.80; In13 2.02 0.03 16.87; In15 -0.99 1.77 16.87; In17 2.05 3.55 16.89; In119 3.06 5.33 19.10; O121 2.96 5.18 21.10; H122 1.03 1.78 18.59; H123 3.82 4.99 21.46"}, "run_times": ["relaxations with the learned potential PET-MAD and D3(BJ) (120 atoms): 22 s on 8 vCPUs (Intel Xeon).", "search for the step's paths with the learned potential PET-MAD and D3(BJ) (123 atoms): 3,076 s on 16 vCPUs (AMD EPYC).", "r²SCAN+rVV10 relaxation in our DFT code, with the learned potential PET-MAD choosing the steps, 2 runs (120 to 123 atoms): 72 to 610 s each on 16 vCPUs (AMD EPYC, Intel Xeon).", "r²SCAN+rVV10 single point in our DFT code, with a search for lower electronic states, 4 runs (120 to 123 atoms): 246 to 493 s each on 16 vCPUs (AMD EPYC).", "r²SCAN+rVV10 relaxation of a molecule in our DFT code, with the learned potential PET-MAD choosing the steps (3 atoms): 17 s on 8 vCPUs (AMD EPYC).", "r²SCAN+rVV10 single point of a molecule in our DFT code, with a search for lower electronic states (3 atoms): 13 s on 8 vCPUs (AMD EPYC).", "r²SCAN+rVV10 search for saddles and their ends in our DFT code, with the learned potential PET-MAD choosing the steps (123 atoms): 1,894 s on 16 vCPUs (Intel Xeon).", "rev-vdW-DF2 single point of a molecule in our DFT code, with a search for lower electronic states (3 atoms): 9 s on 8 vCPUs (AMD EPYC).", "RPBE single point of a molecule in our DFT code, with a search for lower electronic states (3 atoms): 5 s on 8 vCPUs (AMD EPYC).", "HSE06-D3(BJ) single point of a molecule in our DFT code, with a search for lower electronic states (3 atoms): 10 s on 8 vCPUs (AMD EPYC).", "rev-vdW-DF2 single point in our DFT code, with a search for lower electronic states, 2 runs (120 to 123 atoms): 342 to 364 s each on 16 vCPUs (AMD EPYC, Intel Xeon).", "RPBE single point in our DFT code, with a search for lower electronic states, 2 runs (120 to 123 atoms): 200 to 221 s each on 16 vCPUs (AMD EPYC).", "HSE06-D3(BJ) single point in our DFT code, with a search for lower electronic states, 2 runs (120 to 123 atoms): 29 to 32 s each on one H100.", "r²SCAN+rVV10 force constants by finite differences in our DFT code, 2 runs (120 to 123 atoms): 928 to 1,636 s each on 16 vCPUs (AMD EPYC, Intel Xeon).", "r²SCAN+rVV10 force constants by finite differences in our DFT code (3 atoms): 33 s on 8 vCPUs (AMD EPYC)."]}